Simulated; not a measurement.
{"formula": "LaPd2As2", "space_group": "I4/mmm", "property": "relaxed structure and ground state", "method": {"name": "r²SCAN+D3", "program": "dft", "in_general": "The crystal is relaxed with density functional theory in a plane-wave PAW code, using r²SCAN+D3, with spin. That is r²SCAN, a meta-GGA functional, with the D3(BJ) correction for dispersion forces. DFT starts from a learned potential's guess (PET-MAD or PET-OMat) where that lies near the starting structure, and from the starting structure too where the guess goes far. A few collinear magnetic orders are tried wherever a moment survives, and the relaxation keeps the starting symmetry unless such an order lowers it. All this is at 0 K, for perfectly ordered crystals, without zero-point energy, spin–orbit coupling or a Hubbard U. D3 adds an attraction between pairs of atoms, whose strength goes by their elements and their numbers of neighbours. It is used with Becke–Johnson damping and without its three-body term. D4 has one, but its pair terms differ too, since they depend on charges and have other fitted numbers. In the binding between layers, chains or molecules, that difference outweighed the triples in about half of 38 crystals that we compared. For some elements the pairs' strength can change abruptly with the number of neighbours, which put steps of up to 75 meV per atom in the energies of their measured crystals as we scaled the cells. Such steps turned up with Cr, Mn, Fe, Co, Ni, Ge, Mo, Tc, Ru, Pd, In, Sn, W, Re, Tl and Pb, though seldom with some of them."}, "notes": ["The dispersion term of r²SCAN+D3 can change abruptly with an atom's number of neighbours. As we scaled measured crystals' cells, this put steps of up to 2 meV per atom in the energies of some with Pd. We didn't check this crystal or its elements' references for such a step. One could make its cell and energy wrong."], "structure": {"cell": {"a": 4.302, "c": 10.38}, "sites": [["La", "2a", 0, 0, 0], ["Pd", "4d", 0, 0.5, 0.25], ["As", "4e", 0, 0, 0.38]], "relaxed_in": "r²SCAN+D3", "starting_structure": "a calculated one from the Materials Project", "before_relaxation": {"space_group": "I4/mmm", "cell": {"a": 4.33, "c": 10.443}, "sites": [["La", "2a", 0, 0, 0], ["Pd", "4d", 0, 0.5, 0.25], ["As", "4e", 0, 0, 0.3796]]}}, "values": {"volume_Å3_per_atom": 19.21, "density_g_per_cm3": 8.67, "formation_energy_eV_per_atom": -1.011, "band_gap_eV": 0.0, "magnetic_order": "none"}, "notes_on_the_results": {"notes": ["Relaxed LaPd₂As₂: space group I4/mmm, 5 atoms in the primitive cell, 19.21 Å³ per atom, 8.67 g/cm³", "Neighbours: La has 8 As at 3.29 Å and 8 Pd at 3.37 Å [2 more As at 3.94 Å]. Pd has 4 As at 2.54 Å, 4 Pd at 3.04 Å and 4 La at 3.37 Å [PdAs₄ tetrahedron, angles 106 to 116°]. As has 1 As at 2.49 Å, 4 Pd at 2.54 Å and 4 La at 3.29 Å.", "Formation energy: −1.011 eV per atom, from double hcp La (space group P6_3/mmc), fcc Pd (space group Fm-3m, ferromagnetic in r²SCAN+D3, unlike the real metal; the moments lower it by about 10 meV per atom) and grey As (space group R-3m).", "Magnetism: no moments. No lower state came from starting with parallel spins.", "Band gap (r²SCAN+D3): none, so it is a metal. The density of states at the Fermi level, averaged over about 0.1 eV, is 0.29 per eV per atom."]}, "run_times": {"this_calculation": ["r²SCAN+D3 single point, 5 runs (5 atoms): from 7 s (128 k-points, spin-polarised) to 15 s (972 k-points) on 4 vCPUs (Intel Xeon), summing to 52 s.", "r²SCAN+D3 relaxation, 2 runs (5 atoms, 5 steps): 11 s (400 k-points) and 22 s (972 k-points) on 4 vCPUs (Intel Xeon).", "r²SCAN+D3 single point with band energies (5 atoms, 512 k-points, bands at 199 k-points): 12 s on 4 vCPUs (Intel Xeon).", "s-dftd3, D3 dispersion energies at several volumes (5 atoms): 1 s on 4 vCPUs (AMD EPYC).", "Together these used 6.5 vCPU-minutes."]}}